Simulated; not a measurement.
{"formula": "BeS", "space_group": "P6_3mc", "property": "quasiparticle band gap", "method": {"name": "G₀W₀ from r²SCAN, without phonons or spin–orbit coupling", "program": "dft", "known_error": "In our tests on 44 semiconductors without heavy atoms, none an oxide, G₀W₀ from r²SCAN missed the measured band gap by 0.15 eV on average, and was more often too wide."}, "notes": ["Excitons absorb light below this gap: by some tens of meV in a covalent semiconductor, by up to several tenths of an eV in an oxide, and by 1 to 4 eV where molecular ions or separate groups, such as NO₂⁻ or VO₄³⁻, hold them.", "The DFT code gives the quasiparticle levels, and our own scripts extrapolate them in plane waves and k-points and interpolate them onto a denser mesh of k-points."], "structure": {"cell": {"a": 3.442, "c": 39.393}, "sites": [["Be", "2a", 0, 0, 0], ["Be", "2a", 0, 0, 0.2141], ["Be", "2b", "1/3", "2/3", 0.0714], ["Be", "2b", "1/3", "2/3", 0.2855], ["Be", "2b", "1/3", "2/3", 0.4286], ["Be", "2b", "1/3", "2/3", 0.6428], ["Be", "2b", "1/3", "2/3", 0.857], ["S", "2a", 0, 0, 0.0535], ["S", "2a", 0, 0, 0.2677], ["S", "2b", "1/3", "2/3", 0.1249], ["S", "2b", "1/3", "2/3", 0.339], ["S", "2b", "1/3", "2/3", 0.4821], ["S", "2b", "1/3", "2/3", 0.6963], ["S", "2b", "1/3", "2/3", 0.9107]], "relaxed_in": "r²SCAN", "starting_structure": "a guess, made by putting other elements into another crystal's structure, and relaxing or resizing it with learned potentials"}, "values": {"band_gap_eV": 4.99, "gap_type": "indirect", "valence_top_at": "Γ", "conduction_bottom_at": "M", "least_direct_gap_eV": 6.07, "least_direct_gap_at": "M", "numerical_error_eV": 0.07, "quasiparticle_weight_at_valence_top": 0.8, "quasiparticle_weight_at_conduction_bottom": 0.83, "gap_between_the_same_states_in_r²SCAN_eV": 3.7, "gap_between_the_same_states_with_bare_exchange_eV": 10.3}, "measured": ["Measured on BeS (F-43m): band gap 5.5 eV."], "ground_state": {"method": "r²SCAN", "program": "dft", "energy_above_hull_meV_per_atom": 0, "band_gap_eV": 3.7, "magnetic_order": "none"}, "notes_on_the_results": {"notes": ["On 48 k-points, with the screening and the empty bands cut off at 100 eV, G₀W₀'s gap is an unconverged 4.68 eV. Extrapolating the mesh, from 16 and 48 points, changes that by +0.02 eV. Extrapolating the basis, by runs with harder PAW files and cutoffs of up to 260 eV on a coarser mesh, and by a remainder that is fitted to higher cutoffs in small cells, changes it by +0.29 eV. The numerical error is about ±0.07 eV, mostly from the basis."]}, "run_times": {"this_property": ["G₀W₀@r²SCAN quasiparticle energies with their ground state, 2 runs (28 atoms, 974 bands, 100 eV screening cutoff): 4.2 min (9 k-points) and 6.1 min (16 k-points) on 4 vCPUs (Intel Xeon).", "G₀W₀@r²SCAN quasiparticle energies with their ground state, 3 runs (28 atoms): from 56 s (9 k-points, 1,057 bands, 105 eV screening cutoff) to 6.7 min (9 k-points, 2,015 bands, 165 eV screening cutoff) on 16 vCPUs (Intel Xeon), summing to 13 min.", "G₀W₀@r²SCAN quasiparticle energies with their ground state (28 atoms, 9 k-points, 3,917 bands, 260 eV screening cutoff): 11 min on 60 vCPUs (Intel Xeon).", "r²SCAN single point with band energies (28 atoms, 49 k-points, bands at 6 k-points): 27 s on 4 vCPUs (Intel Xeon).", "Together these used 15 vCPU-hours."]}}